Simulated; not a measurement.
{"formula": "NaZnZr2F11", "space_group": "C2/m", "property": "Seebeck coefficient against doping and temperature", "of": {"carriers": "holes"}, "method": {"name": "Boltzmann equation at a constant relaxation time, on r²SCAN's bands with spin–orbit coupling", "program": "The DFT code and BoltzTraP2 26.3.1", "known_error": "In our only tests with gaps over 1 eV in r²SCAN, on three oxides and TiCoSb, whose gaps reach 2.2 eV, it fell short of all 14 measured coefficients, typically by a third."}, "notes": ["BoltzTraP2 interpolated the bands from 245 k-points that symmetry leaves distinct, and misses further points near the edges by about 1 meV.", "Each mass is that of one parabolic band with as many holes and the same conductivity or Seebeck coefficient.", "While one sign of carrier conducts, the coefficient depends on how the relaxation time changes with energy, and not on its length. The second set of values has scattering in proportion to the density of states, which in doped crystals missed measurements by more, nearly always falling short, and sometimes had the wrong sign.", "Doping only moves the Fermi level in the static crystal's bands, which is crude at 10²¹ per cm³. Phonon drag and polarons are left out, and whether the crystal can be so doped or so heated isn't calculated.", "The remaining notes are on the crystal's structure and ground state.", "The gap of a halide in r²SCAN is typically 25 to 35% too narrow, by our tests."], "caution": "Some of these results are doubtful; see the notes after them.", "structure": {"cell": {"a": 9.111, "b": 6.712, "c": 7.77, "beta": 116.36}, "sites": [["Na", "2a", 0, 0, 0], ["Zn", "2c", 0, 0, 0.5], ["Zr", "4i", 0.4935, 0, 0.764], ["F", "2d", 0, 0.5, 0.5], ["F", "4g", 0, 0.3277, 0], ["F", "4i", 0.2456, 0, 0.6506], ["F", "4i", 0.2673, 0, 0.1068], ["F", "8j", 0.0171, 0.2043, 0.3133]], "relaxed_in": "r²SCAN", "starting_structure": "a measured one from the Crystallography Open Database"}, "values": {"net_doping_per_cm3": [1e+18, 1e+19, 1e+20, 1e+21], "seebeck_coefficient_microvolt_per_K": {"300 K": [736, 538, 339, 139], "600 K": [780, 582, 383, 182], "900 K": [806, 607, 409, 208]}, "seebeck_coefficient_with_scattering_by_density_of_states_microvolt_per_K": {"300 K": [733, 535, 337, 141], "600 K": [771, 572, 374, 170], "900 K": [795, 596, 398, 196]}, "seebeck_coefficient_by_axis_microvolt_per_K": {"best conducting": {"300 K": [739, 541, 342, 140], "600 K": [778, 580, 381, 179], "900 K": [801, 603, 404, 203]}, "second": {"300 K": [672, 474, 275, 79], "600 K": [824, 626, 430, 258], "900 K": [884, 685, 488, 295]}, "third": {"300 K": [874, 677, 485, 333], "600 K": [915, 717, 518, 310], "900 K": [893, 695, 496, 291]}}, "conductivity_over_relaxation_time_1e18_per_ohm_m_s": {"300 K": [0.0085, 0.085, 0.84, 7.7], "600 K": [0.0058, 0.058, 0.57, 5.2], "900 K": [0.0041, 0.041, 0.4, 3.7]}, "conductivity_over_relaxation_time_by_axis_1e18_per_ohm_m_s": {"best conducting": {"300 K": [0.024, 0.24, 2.4, 22], "600 K": [0.017, 0.17, 1.7, 15], "900 K": [0.012, 0.12, 1.1, 10]}, "second": {"300 K": [0.0011, 0.011, 0.1, 0.6], "600 K": [0.00063, 0.0063, 0.062, 0.56], "900 K": [0.0006, 0.006, 0.06, 0.59]}, "third": {"300 K": [1.7e-05, 0.00017, 0.0017, 0.02], "600 K": [4.2e-05, 0.00042, 0.0043, 0.048], "900 K": [5e-05, 0.0005, 0.005, 0.052]}}, "fermi_level_below_the_valence_band_top_eV": {"300 K": [-0.17, -0.11, -0.05, 0.02], "600 K": [-0.39, -0.27, -0.15, -0.02], "900 K": [-0.63, -0.45, -0.27, -0.08]}, "conductivity_mass_in_electron_masses": {"300 K": [3.3, 3.3, 3.3, 3.7], "600 K": [4.9, 4.9, 4.9, 5.4], "900 K": [6.9, 6.9, 7.0, 7.6]}, "seebeck_mass_in_electron_masses": {"300 K": [6.6, 6.6, 6.5, 5.5], "600 K": [4.6, 4.6, 4.6, 4.1], "900 K": [3.7, 3.7, 3.7, 3.4]}, "highest_power_factor_over_relaxation_time_1e10_W_per_m_K2_s": {"300 K": 16, "600 K": 17, "900 K": 16}, "doping_at_that_power_factor_per_cm3": {"300 K": 6e+20, "600 K": 9e+20, "900 K": 1e+21}, "seebeck_coefficient_at_that_power_factor_microvolt_per_K": {"300 K": 186, "600 K": 196, "900 K": 208}, "gap_of_these_bands_eV": 6.4}, "ground_state": {"method": "r²SCAN", "program": "dft", "energy_above_hull_meV_per_atom": 4, "magnetic_order": "none"}, "notes_on_the_results": {"notes": ["The bands have a gap of 6.40 eV, against a gap of 6.41 eV without spin–orbit coupling.", "Within 0.3 eV of their top, the valence bands have maxima at the zone-boundary point k = (1, 0, −0.5) (one valley) and at the zone-boundary point k = (0.5, 0.5, 0) (one valley, 0.12 eV lower). Here k is in the reciprocal axes of the conventional cell. Valleys with a barrier of under 15 meV between them count as one.", "The values without an axis are for grains of all orientations side by side. In so low a symmetry the axes are the conductivity's principal ones, which are found anew at each doping and temperature. It can conduct under 5% as well along the second and along the third as it does at best, so the coefficient there is of little use.", "The highest power factor is sought among the dopings of 10¹⁷ to 10²¹ per cm³ that give the coefficient the carriers' own sign, and leave the Fermi level within 0.5 eV of the gap. At 900 K it is still rising at one of those limits."]}, "run_times": {"this_property": ["r²SCAN+SOC single point with band energies, 2 runs (15 atoms, 48 k-points): 15 s (bands at 59 k-points) and 43 s (bands at 226 k-points) on 16 vCPUs (AMD EPYC).", "BoltzTraP2, band interpolation and Boltzmann transport (15 atoms, 16 bands, 245 irreducible k-points): 7 s on 4 vCPUs (Intel Xeon).", "BoltzTraP2, band interpolation and search for valleys (15 atoms, 16 bands, 245 irreducible k-points): 3 s on 4 vCPUs (Intel Xeon).", "Together these used 16 vCPU-minutes."]}}